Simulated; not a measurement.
{"formula": "CsPuF3", "space_group": "C2/m", "property": "magnetic ground state among collinear orders", "method": {"name": "r²SCAN", "program": "dft", "known_error": "On compounds of Ce, Yb and the actinides in our tests, it told rightly whether a magnet has a net moment or is an antiferromagnet in 29 of 41, and gave moments to 30 of 43 that have no magnetic order."}, "notes": ["The moments are spins alone, and a site's is that within a sphere whose radius is about 0.4 of its atom's shortest bond.", "The values with spin–orbit coupling rest on a further run, with no atom moved and the spins started along c. All the others leave it out. A small change in an actinide's spin doesn't show that the coupling matters little.", "A partly filled 5f shell has several states in r²SCAN, and a calculation can end in one that is up to 0.1 eV per atom above the lowest, with another gap and another ranking of the magnetic orders. An order of the 5f electrons can distort a crystal far more here than it really does: in our tests it strained a cubic one by 3.5%.", "The moments on plutonium are the spins alone, without the orbital moment, which opposes the spin and is usually as large or larger. The real moments on plutonium, and their order, may be quite different, or they may vanish. With five 5f electrons plutonium's real moment is about 1 μB at most, and with six it is zero, so a larger spin here doesn't mean a larger real moment.", "r²SCAN puts the filled 5f levels of plutonium too high and the empty ones too low, so the real gap may be much wider than r²SCAN's, as it was by 1.5 to 2 eV in our tests of three dioxides.", "With spin–orbit coupling a gap in r²SCAN is usually too narrow, so it needn't be nearer the real one than the gap without."], "caution": "Some of these results are doubtful; see the notes after them.", "values": {"magnetic_order": "antiferromagnetic", "kind_of_order_is_decided_in_this_method": false, "net_moment_μB_per_formula_unit": 0.0, "site_moments_μB": {"Pu": [4.7, -4.7]}, "with_spin_orbit": {"sizes_of_spin_moments_μB": {"Pu": 4.53}}, "without_it_on_the_same_k_points": {"sizes_of_spin_moments_μB": {"Pu": 4.7}}, "list_of_orders": [{"order": "spins opposed in 1/3 of the Pu–Pu pairs at 3.76 Å and all at 5.99 Å", "energy_meV_per_magnetic_atom": -39}, {"order": "spins opposed in 1/3 of the Pu–Pu pairs at 3.76 Å and none at 5.99 Å", "energy_meV_per_magnetic_atom": -39}, {"order": "spins opposed in 2/3 of the Pu–Pu pairs at 3.76 Å and none at 5.99 Å", "energy_meV_per_magnetic_atom": -12.0}, {"order": "the ground state's order (spins opposed in 2/3 of the Pu–Pu pairs at 3.76 Å and all at 5.99 Å)", "energy_meV_per_magnetic_atom": -11.9}, {"order": "parallel spins", "energy_meV_per_magnetic_atom": 0}, {"order": "spins opposed in all of the Pu–Pu pairs at 3.76 Å and all at 5.99 Å", "energy_meV_per_magnetic_atom": 65}]}, "structure": {"cell": {"a": 10.964, "b": 6.371, "c": 7.325, "beta": 117.48}, "sites": [["Cs", "4i", 0.1278, 0, 0.3791], ["Pu", "4i", 0.3614, 0, 0.0398], ["F", "4i", 0.4062, 0, 0.728], ["F", "8j", 0.1899, 0.239, 0.7838]], "relaxed_in": "r²SCAN", "starting_structure": "a calculated one from the Alexandria database"}, "ground_state": {"method": "r²SCAN", "program": "dft", "energy_above_hull_meV_per_atom": 99}, "notes_on_the_results": {"notes": ["By their coarse meshes of k-points, the list's energies can be several meV off.", "The crystal's relaxation began in space group R-3m with 10 atoms in the primitive cell, and didn't keep that symmetry.", "The magnetic order is undecided, since the states that were compared may fill their orbitals differently. The values are for the one that ends lowest. Spins are parallel out to 3.35 Å, and opposed in all of the Pu–Pu pairs at 3.89 Å.", "This is the lowest state found from 12 collinear starts. The list's distances and energies, per Pu, are from rougher runs with fewer k-points, on the structure to which parallel spins first relaxed. With the two compared states relaxed and with the full k-points, this state lies 21 meV per Pu below parallel spins. The order that is lowest in the list ends 33 meV per Pu above this one. The list leaves out further states, from +2.2 up. In the list, the states at 0 and +65 are metals.", "The starting structure's symmetry leaves electrons in a partly filled degenerate level, which this order's lower symmetry splits. Parallel spins weren't found with it split alike, so the difference between the two isn't a coupling of spins alone.", "Spin–orbit coupling, which the search of orders leaves out, splits an f shell's levels by itself, so the real crystal may gain nothing by distorting."]}}